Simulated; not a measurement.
{"formula": "Ca2Zn2I", "space_group": "P6_3/mmc", "property": "orbital make-up of the electronic states", "method": {"name": "r²SCAN+rVV10, with Löwdin's projections of the states", "program": "our DFT code", "known_error": "In our tests on 61 crystals, our DFT code and VASP agreed within 0.05 eV on a centre and 1 point on a share nine times in ten, but another choice of orbitals often changes a share by 10 to 60% of itself, and typically moves a centre by 0.1 eV, or by 0.3 for an early metal's d and 0.7 for a metal's p."}, "notes": ["Our DFT code projects the states on free atoms' orbitals, made orthogonal by Löwdin's method, and our own script averages over energy, so counts and shares are approximate.", "A shell's centre is the mean energy of the middle 80% of its filled states, over all its element's atoms, and its marks are the means around their 10% and 90% points. Its count includes its share of the bonds, so a formally empty shell has one too.", "In our tests against measurement (in arXiv:1505.05245 and arXiv:2007.11150), r²SCAN put the d states of Zn and Cd 1.6 to 3.2 eV too high.", "Energies are from the Fermi level, and states are counted down to −17 eV. A shell may have gaps between its marks, so its centre is a mean and needn't be a level. Weight in a distant band can pull a mark far out, and the centre too.", "Densities of states are of both spins, and are converged to about 5%, except beside narrow peaks and in dips. Those at the Fermi level are averaged over about 0.1 eV, so beside a steep edge they take in its tail.", "The empty d shell of Ca is projected on for the shares, and not for the counts.", "The d shell of Ca is wide enough to take in part of the neighbours' states, so its weight at the Fermi level can be too high.", "These states are calculated without spin–orbit coupling, which would split I 5p."], "caution": "Some of these results are doubtful; see the notes after them.", "structure": {"cell": {"a": 4.287, "c": 17.064}, "sites": [["Ca", "4e", 0, 0, 0.1123], ["Zn", "4f", "1/3", "2/3", 0.5022], ["I", "2c", "1/3", "2/3", 0.25]], "relaxed_in": "r²SCAN+rVV10", "starting_structure": "a guess, made by putting other elements into another crystal's structure, and relaxing or resizing it with learned potentials"}, "values": {"filled_shells": {"Zn 3d": {"electrons_per_atom": 10.0, "centre_eV": -7.26, "lower_mark_eV": -7.7, "upper_mark_eV": -6.8}, "I 5p": {"electrons_per_atom": 5.7, "centre_eV": -5.0, "lower_mark_eV": -5.9, "upper_mark_eV": -4.1}}, "states_at_the_fermi_level_per_eV_per_atom": 0.45, "mean_states_per_eV_per_atom_in_ranges_from_the_fermi_level": {"−1.5 to 0 eV": 0.39, "−0.3 to 0 eV": 0.56, "0 to 0.3 eV": 0.35, "0 to 1.5 eV": 0.47}, "shares_at_the_fermi_level_percent": {"Ca 3d": 43, "I 5p": 1, "Zn 3d": 1, "the rest": 56}, "states_at_the_fermi_level_per_eV_per_atom_of_its_element": {"Ca 3d": 0.48, "Zn 3d": 0.006, "I 5p": 0.016}}, "ground_state": {"method": "r²SCAN+rVV10", "program": "our DFT code", "energy_above_hull_meV_per_atom": 0, "magnetic_order": "none"}, "notes_on_the_results": {"notes": ["Within 1.5 eV of the Fermi level the density of states, per eV and atom and averaged over about 0.1 eV, is highest (0.59) at +1.10 eV. Within 1.5 eV of the Fermi level it is lowest (0.26) at −1.25 eV.", "The rest of the states lies in shells that aren't named, such as most elements' outer s, or in no orbital, as between the atoms. At the Fermi level it is so large that the named shells are a poor description. Most metals' empty p shells aren't projected on, so their neighbours' counts and shares take in part of that weight."]}, "run_times": {"this_property": ["Our DFT code, r²SCAN+rVV10 single point with density of states, 2 runs (10 atoms, 300 k-points, 1,296-point k-mesh for the density of states): 15 to 30 s each on 16 vCPUs.", "Of these, the runs added for the analysis of the shells (methods run: r²SCAN+rVV10) used 4.0 vCPU-minutes.", "Of these, the runs added for the analysis of the Fermi level (methods run: r²SCAN+rVV10) used 8.0 vCPU-minutes.", "A calculation may also rest on runs that weren't added for it."]}}